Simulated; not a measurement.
{"formula": "Y2ScPdGa3Ge2", "space_group": "Amm2", "property": "plasma frequency and Fermi velocity", "method": {"name": "r²SCAN", "program": "The DFT code and BoltzTraP2 26.3.1", "known_error": "In our tests on 28 metals, its plasma frequencies missed the measured ones by 13% in the median and were mostly too high, most of all in the magnets Fe and FeSn, at 1.7 and 2.6 times the measured."}, "notes": ["BoltzTraP2 interpolated the bands from 522 irreducible k-points. The sums over the Fermi surface are at 300 K, without spin–orbit coupling. The plasma frequency is Drude's, unscreened. All electrons are taken to have one mean free path λ, which isn't calculated. Correlations that make electrons heavier are left out."], "structure": {"cell": {"a": 4.182, "b": 11.67, "c": 7.039}, "sites": [["Y", "4d", 0, 0.206, 0], ["Sc", "2a", 0, 0, 0.3779], ["Pd", "2a", 0, 0, 0.7649], ["Ga", "2b", 0.5, 0, 0.0185], ["Ga", "4e", 0.5, 0.1201, 0.6681], ["Ge", "4e", 0.5, 0.1591, 0.2913]], "relaxed_in": "r²SCAN", "starting_structure": "a calculated one from the Open Quantum Materials Database"}, "values": {"plasma_frequency_eV": 3.19, "rms_fermi_velocity_1e5_m_per_s": 4.23, "resistivity_times_mean_free_path_1e-16_ohm_m2": 22.0, "lowest_plasma_frequency_eV": 3.04, "highest_plasma_frequency_eV": 3.41, "resistivity_times_mean_free_path_along_best_axis_1e-16_ohm_m2": 21.2, "resistivity_times_mean_free_path_along_worst_axis_1e-16_ohm_m2": 22.8}, "ground_state": {"method": "r²SCAN", "program": "dft", "energy_above_hull_meV_per_atom": 20, "magnetic_order": "none"}, "notes_on_the_results": {"notes": ["The plasma frequency is 3.41 eV along c, 3.11 along b and 3.04 along a, with a root mean square of 3.19. On their own k-mesh, these sums have 0.42 states per eV and atom at the Fermi level.", "The resistivity times λ is 21.2 × 10⁻¹⁶ Ω m² along c, 22.0 along a and 22.8 along b, with a harmonic mean of 22.0."]}, "run_times": {"this_property": ["r²SCAN single point with band energies (9 atoms, 288 k-points, bands at 80 k-points): 20 s on 4 vCPUs (AMD EPYC).", "r²SCAN single point with band energies, 4 runs (9 atoms, 288 k-points): from 14 s (bands at 207 k-points) to 32 s (bands at 522 k-points) on 16 vCPUs (AMD EPYC), summing to 84 s.", "BoltzTraP2, band interpolation and Boltzmann transport, 3 runs (9 atoms, 5 bands): from 3 s (80 irreducible k-points) to 5 s (522 irreducible k-points) on 4 vCPUs (Intel Xeon), summing to 11 s.", "Together these used 24 vCPU-minutes."]}}